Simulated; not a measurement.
{"formula": "Ba2GaSe4", "space_group": "P2_1/c", "property": "a calculation that gave no result", "of": "relaxed structure and ground state", "method": {"name": "SCAN", "program": "VASP 6.6.1", "in_general": "The crystal is relaxed with density functional theory in VASP, a plane-wave PAW code, using SCAN, a meta-GGA functional, with spin. DFT starts from a learned potential's guess (PET-MAD or PET-OMat) where that lies near the starting structure, and from the starting structure too where the guess goes far. A few collinear magnetic orders are tried wherever a moment survives, and the relaxation keeps the starting symmetry unless such an order lowers it. All this is at 0 K, for perfectly ordered crystals, without zero-point energy, spin–orbit coupling, a Hubbard U or long-range dispersion forces. VASP gives the energies, forces and stresses, and our own optimiser moves the atoms and the cell, with the stress corrected for the finite cutoff."}, "notes": ["Its times may leave out other runs that it had begun."], "structure": {"relaxed_in": null, "starting_structure": "a calculated one from the Materials Project", "before_relaxation": {"space_group": "P2_1/c", "cell": {"a": 13.436, "b": 6.541, "c": 21.035, "beta": 104.29}, "sites": [["Ba", "4e", 0.0275, 0.2315, 0.1876], ["Ba", "4e", 0.1184, 0.2372, 0.462], ["Ba", "4e", 0.3542, 0.7432, 0.4515], ["Ba", "4e", 0.3932, 0.235, 0.2838], ["Ga", "4e", 0.1965, 0.6831, 0.5998], ["Ga", "4e", 0.3849, 0.1769, 0.5982], ["Se", "4e", 0.0793, 0.7272, 0.1644], ["Se", "4e", 0.1108, 0.735, 0.4827], ["Se", "4e", 0.1867, 0.0503, 0.3258], ["Se", "4e", 0.1879, 0.0802, 0.8251], ["Se", "4e", 0.2286, 0.1868, 0.1258], ["Se", "4e", 0.3726, 0.693, 0.1157], ["Se", "4e", 0.3837, 0.2453, 0.4857], ["Se", "4e", 0.4579, 0.7362, 0.3218]]}}, "notes_on_the_results": {"notes": ["It was stopped before it finished."]}, "run_times": {"this_calculation": ["The learned potential PET-MAD, first guess at the structure, which DFT may not use (56 atoms): 14 s on 4 vCPUs (AMD EPYC).", "VASP, SCAN single point, unfinished (56 atoms, 4 k-points, spin-polarised, light settings): 6.0 h on 16 vCPUs (Intel Xeon).", "Together these used 96 vCPU-hours."]}}